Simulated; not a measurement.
{"material": "amorphous La₄₉Hf₂₆Ba₂₅ oxynitride with 13% N", "nominal_atomic_percent": {"Ba": 10.36, "Hf": 10.77, "La": 20.31, "N": 7.61, "O": 50.95}, "how_its_cells_were_made": "The learned potential PET-MAD-S 1.6 cooled 6 melts of about 99 atoms (starting temperature 4400 to 4500 K) at 96 to 99 K/ps, with its pressure corrected to DFT's, to 45% of their starting temperature, and then to 300 K in a few ps. VASP, in r²SCAN+rVV10 without spin, then relaxed each glass's atoms and volume at 0 K. Springs kept the hot anions from pairing. So fast a quench leaves more disorder than a real glass has, and the composition may really crystallise or unmix.", "cells": 6, "density": {"method": "The volume that VASP's r²SCAN+rVV10 gave after the learned potential's quench.", "known_error": "It was 4% from the measured density (root mean square) in 45 oxide glasses and dense films.", "g_per_cm3": 6.65}, "thermal_conductivity": {"method": "Calculated by the harmonic theory of Allen and Feldman, in r²SCAN+rVV10 without spin, by our plane-wave PAW DFT code. That relaxed each cell's atoms again at its volume, to 0.003 eV/Å, and found its force constants by perturbation theory, at 500 eV and Γ. They were interpolated to 4×4×4 wavevectors, with the long-ranged forces of the Born charges. A mode's diffusivity sums its couplings to the others by the heat flux, and we gave that sum's delta function a Gaussian's standard deviation of 0.75 to 0.81 meV, which is four spacings of the lower half of the modes. The modes have Bose–Einstein statistics, and the structure is frozen at every temperature. Anharmonicity, the long free paths of sound waves, any electrons' heat and a film's interfaces are left out.", "known_error": "It usually reads low, and it failed its check on films. For about 55 bulk oxide glasses at room temperature, it gave a median 0.8 of the measured value, and 0.65 to 1.1 for eight in ten. About a quarter of those were measured as diffusivities, which we multiplied by our own heat capacities. For 19 oxide and nitride films the median was 0.8 too, but that range was 0.5 to 1.6, and it predicted the changes between one laboratory's films no better than assuming none. In–Zn and In–Ga–Zn oxides read 0.45 to 0.75, and no oxide of Hf or Zr could be checked. Other temperatures are nearly unchecked, and the cold values can be much lower still, as Si₃N₄'s was at 100 K.", "numerical_tests": "In tests on three to fourteen oxide cells each, other k-points, a higher cutoff or HSE06 moved the value at 300 K by under 2%. Twice the atoms moved Al₂O₃'s by 2%, and SiO₂'s by −1 ± 8%. VASP's force constants, with our own sum, agreed within 3% in two cells.", "cautions": ["Some of these results are doubtful; see the notes after them."], "at_300_k_w_per_m_k": 0.64, "its_standard_error_over_the_cells": 0.01, "by_cell_at_300_k_w_per_m_k": {"1": 0.644, "2": 0.618, "3": 0.669, "4": 0.602, "5": 0.645, "6": 0.663}, "thermal_diffusivity_at_300_k_mm2_per_s": 0.325, "by_temperature_w_per_m_k": {"100 K": 0.387, "150 K": 0.493, "200 K": 0.563, "250 K": 0.609, "300 K": 0.64, "400 K": 0.676, "500 K": 0.695, "600 K": 0.706}, "notes_on_the_results": {"cautions": ["In cell 5, the Bragg reflections are near or over our limit for a glass, so there may be some crystalline order.", "In cells 1, 3, 5 and 6, some interpolated modes away from Γ are imaginary, and are left out."]}}, "minimum_thermal_conductivity": {"method": "Cahill and Pohl's formula, for comparison, with the speeds of sound from Voigt's averages of VASP's r²SCAN+rVV10 elastic constants. For those a learned potential proposed how the ions follow a strain.", "known_error": "For about 75 oxides and nitrides, the value at 300 K was a median 1.0 times the measured one, and 0.7 to 1.6 for eight in ten. Such cells' Young's moduli average about a fifth under the measured ones, so the speeds are probably a tenth low.", "longitudinal_and_transverse_speeds_km_per_s": [3.98, 2.0], "at_300_k_w_per_m_k": 0.62, "at_high_temperature_w_per_m_k": 0.65}, "thermodynamics": {"method": "Our harmonic sums over the same r²SCAN+rVV10 modes of our DFT code, at constant volume.", "known_error": "They weren't checked against measurements. They leave out anharmonicity, expansion, the glass transition and the configurational entropy.", "heat_capacity_j_per_g_k": {"100 K": 0.158, "150 K": 0.215, "200 K": 0.253, "250 K": 0.279, "300 K": 0.296, "400 K": 0.317, "500 K": 0.328, "600 K": 0.335}, "vibrational_entropy_at_300_k_j_per_k_and_mole_of_atoms": 27.1, "zero_point_energy_mev_per_atom": 50.3}, "vibrations": {"method": "Our sums over the same harmonic r²SCAN+rVV10 modes and Allen–Feldman diffusivities of our DFT code, with the cells pooled. A participation ratio is 1 where all atoms share a mode's energy equally.", "known_error": "They weren't checked against measurements. In four cells of various glasses, VASP's wavenumbers agreed within about 5 cm⁻¹ (root mean square). So small a cell describes the lowest band poorly, and overstates a localised mode's participation ratio.", "columns": ["per cent of the modes", "their mean diffusivity in mm²/s", "per cent of the conductivity at 300 K", "their mean participation ratio at Γ", "per cent of the infrared intensity at Γ, by the Born charges of every cell"], "by_wavenumber_per_cm": {"0 to 50": [4.6, 0.64, 10.7, 0.24, 0.4], "50 to 100": [14.3, 0.436, 22.5, 0.28, 1.8], "100 to 150": [13.9, 0.353, 17.4, 0.32, 3.6], "150 to 200": [10.7, 0.244, 9.0, 0.34, 6.6], "200 to 250": [9.2, 0.208, 6.4, 0.33, 13.4], "250 to 300": [9.0, 0.26, 7.4, 0.3, 20.9], "300 to 350": [8.4, 0.299, 7.5, 0.3, 17.0], "350 to 400": [6.5, 0.292, 5.4, 0.28, 10.7], "400 to 450": [5.3, 0.302, 4.2, 0.25, 5.9], "450 to 500": [4.9, 0.306, 3.7, 0.23, 5.9], "500 to 550": [4.3, 0.29, 2.7, 0.22, 5.6], "550 to 600": [3.5, 0.285, 2.0, 0.19, 3.3], "600 to 650": [1.9, 0.277, 1.0, 0.13, 2.4], "650 to 700": [1.9, 0.056, 0.2, 0.08, 1.0], "700 to 750": [1.0, 0.029, 0.0, 0.05, 0.6], "750 to 800": [0.3, 0.014, 0.0, 0.02, 0.3], "800 to 850": [0.2, 0.019, 0.0, 0.02, 0.4], "900 to 950": [0.1, 0.044, 0.0, 0.01, 0.2]}}, "dielectric_response": {"method": "Perturbation theory in r²SCAN+rVV10 by our DFT code, on a shifted 2×2×2 mesh, with the ions' part from the harmonic modes at Γ. One soft mode can dominate that part in a cell, so these are medians over every cell.", "known_error": "These weren't themselves checked against measurements. In 356 oxide cells both constants were a median 2% above those of a method in VASP, whose static constant erred by about 25% against measured oxides. That one was 1.6 to 1.8 times too high for five of nine films with much La or Zr, and only 0.4 to 0.6 of the four highest measured constants, those of Nb₂O₅, SrTa₂O₆, LaLuO₃ and a bismuth borate.", "electronic_dielectric_constant": 4.35, "static_dielectric_constant": 22.1, "mean_born_charges_e": {"Ba": 2.75, "Hf": 4.22, "La": 4.01, "N": -3.06, "O": -2.59}}, "run_times": ["r²SCAN+rVV10 relaxation, perturbation theory with a field and Allen–Feldman sums in our DFT code, 6 runs (97 to 101 atoms): 836 to 981 s each on 16 vCPUs (AMD EPYC)."]}